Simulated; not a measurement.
{"formula": "KHg2ZnF8", "space_group": "P-1", "property": "relaxed structure and formation energy", "method": {"name": "r²SCAN", "program": "dft", "known_error": "On oxides and halides in our tests, it missed measured formation enthalpies by 0.07 eV per atom and volumes by 1% on average. Its competing phases and elements may have used any of our builds. Put on one zero, their energies agreed within 0.13 meV per atom in nine of ten, but about one magnetic run in fifty ended in another state."}, "notes": ["The values with spin–orbit coupling rest on a further run, with no atom moved and the spins started along c. All the others leave it out.", "The hull is built from a list of measured and predicted phases of these elements, in the same method. Most of those were relaxed by a learned potential and then loosely by DFT, which in a few left the potential's cell as it was.", "The states at the Fermi level are averaged over about 0.1 eV.", "A label such as F1 counts that element's sites, in the structure's order.", "The formation energy is relative to bcc K, solid Hg, hcp Zn and F₂ molecules.", "Our list of phases has no other structure of this formula, so none was compared.", "Without a U, r²SCAN can turn an insulating oxide or halide with moments into a metal.", "r²SCAN can give a metal moments that are too large, or that the real one lacks, and can choose the wrong order."], "caution": "Some of these results are doubtful; see the notes after them.", "structure": {"cell": {"a": 4.842, "b": 5.176, "c": 7.361, "alpha": 85.89, "beta": 89.14, "gamma": 88}, "sites": [["K", "1a", 0, 0, 0], ["Hg", "2i", 0.4784, 0.4866, 0.2613], ["Zn", "1b", 0, 0, 0.5], ["F", "2i", 0.1532, 0.7728, 0.7072], ["F", "2i", 0.1494, 0.7768, 0.314], ["F", "2i", 0.3256, 0.2461, 0.487], ["F", "2i", 0.43, 0.2667, 0.9706]], "relaxed_in": "r²SCAN", "before_relaxation": {"source": "a calculated one from the Alexandria database", "space_group": "P-1", "cell": {"a": 5.041, "b": 5.312, "c": 7.456, "alpha": 85.63, "beta": 88.14, "gamma": 87.01}, "sites": [["K", "1a", 0, 0, 0], ["Hg", "2i", 0.4804, 0.4871, 0.2615], ["Zn", "1b", 0, 0, 0.5], ["F", "2i", 0.1648, 0.7862, 0.7044], ["F", "2i", 0.1677, 0.7954, 0.311], ["F", "2i", 0.3094, 0.2634, 0.4862], ["F", "2i", 0.3917, 0.2849, 0.9707]]}}, "values": {"formation_energy_eV_per_atom": -1.956, "energy_above_hull_meV_per_atom": 64, "cohesive_energy_eV_per_atom": 2.81, "band_gap_eV": 0.0, "states_at_fermi_level_per_eV_per_atom": 0.25, "unenhanced_sommerfeld_coefficient_mJ_per_K2_per_mol_of_atoms": 0.6, "density_g_per_cm3": 5.94, "volume_Å3_per_atom": 15.32, "magnetic_order": "ferromagnetic", "kind_of_order_is_decided_in_this_method": false, "net_moment_μB_per_formula_unit": 1.0, "formation_energy_with_spin_orbit_eV_per_atom": -1.955, "band_gap_with_spin_orbit_eV": 0.0, "states_at_fermi_level_with_spin_orbit_per_eV_per_atom": 0.27, "dimensions_of_bonding": 3, "is_polar": false, "nearest_neighbours_Å": {"Zn–F": 1.97, "Hg–F": 2.11, "K–F": 2.54}, "neighbours": {"K": "8 F (2 at 2.54, 4 at 2.61 and 2 at 3.05 Å)", "Hg": "6 F (4 at 2.11 to 2.20 and 2 at 2.51 to 2.60 Å)", "Zn": "6 F (2 at 1.97, 2 at 1.99 and 2 at 2.06 Å) [ZnF₆ octahedron, angles 85 to 95°]", "F1 and F2": "1 Zn at 1.97 to 1.99 Å, 1 Hg at 2.20 Å (Zn–F–Hg 134 to 143°) and 1 K at 2.61 Å", "F3": "1 Zn at 2.06 Å and 2 Hg at 2.14 and 2.60 Å", "F4": "2 Hg at 2.11 and 2.51 Å and 2 K at 2.54 and 3.05 Å"}, "shortest_distances_of_other_pairs_Å": {"Hg–Hg": 3.54, "K–Zn": 3.68, "Hg–Zn": 3.8, "K–Hg": 3.89}, "lowest_mixture_of_other_formulas": [{"formula": "KHgF4", "space_group": "I4/mcm", "share_of_atoms": 0.5, "formation_energy_eV_per_atom": -1.938, "structure_is_by_analogy": true}, {"formula": "HgF2", "space_group": "Fm-3m", "share_of_atoms": 0.25, "formation_energy_eV_per_atom": -1.614, "structure_is_from": "the Materials Project"}, {"formula": "ZnF2", "space_group": "P4_2/mnm", "share_of_atoms": 0.25, "formation_energy_eV_per_atom": -2.591, "structure_is_from": "the Materials Project"}], "energy_above_that_mixture_meV_per_atom": 64}, "notes_on_the_results": {"notes": ["DFT reaches this structure both by itself and after a learned potential has taken the relaxation's first steps. No distortion of lower symmetry was looked for, except any that an order of spins or orbitals brings, so the crystal may be unstable against one.", "Through its 6 F, Hg shares edges with 2 Hg, and corners with 4 Zn. Through its 6 F, Zn shares corners with 8 Hg. That count leaves out K.", "The magnetic order is undecided, since the lowest states are too close to rank with confidence.", "Its Fermi level lies about 0.4 eV below a gap of about 2.2 eV, with 1 hole between them for every 12 atoms."]}, "run_times": {"relaxation_and_ground_state": ["The learned potential PET-MAD, first guess at the structure, which DFT may not use (12 atoms): 19 s on 4 vCPUs (Intel Xeon).", "r²SCAN single point, 2 runs (12 atoms, 60 k-points, spin-polarised): 29 to 31 s each on 4 vCPUs (Intel Xeon).", "r²SCAN single point, 12 runs: from 11 s (12 atoms, 150 k-points, light settings) to 49 s (12 atoms, 480 k-points, spin-polarised) on 16 vCPUs (Intel Xeon), summing to 4.7 min.", "r²SCAN relaxation, 3 runs (12 atoms): from 40 s (192 k-points, 9 steps) to 60 s (210 k-points, spin-polarised, 8 steps) on 16 vCPUs (Intel Xeon), summing to 2.4 min.", "r²SCAN single point with band energies, 2 runs (12 atoms, 480 k-points, spin-polarised): 40 s (bands at 29 k-points) and 58 s (bands at 595 k-points) on 16 vCPUs (Intel Xeon).", "r²SCAN single point with density of states (12 atoms, 96 k-points, 768-point k-mesh for the density of states, spin-polarised): 45 s on 16 vCPUs (Intel Xeon).", "r²SCAN+SOC single point with density of states (12 atoms, 96 k-points, 768-point k-mesh for the density of states): 60 s on 16 vCPUs (AMD EPYC).", "Together these used 2.9 vCPU-hours."]}}